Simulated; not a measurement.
{"formula": "LiCaYBr6", "space_group": "P-31c", "property": "point defect", "of": {"defect": "Tm on Ca's site"}, "method": {"name": "r²SCAN+rVV10 supercell at one k-point, searched from several starting structures in PBEsol, corrected for its size, and set against HSE06's band edges, with the 4f electrons of Tm held in the core, as many as Tm³⁺ has", "program": "VASP 6.6.1, with our DFT code for the band edges and the permittivity, and pydefect 0.10.1 for the correction", "known_error": "This sort of defect wasn't checked systematically, but donors' levels deeper than 0.1 eV were 0.4 eV from measured ones on average, and anion vacancies' 0.6 eV; any level at which the 4f shell of Tm gains or loses an electron is missing, and so is any charge that needs one; formation energies were 0.5 eV off for Schottky and Frenkel pairs, nearly all in halides, and a like calculation of neutral oxygen vacancies was 0.8 eV off."}, "notes": ["Charges from +1 to −1 were calculated, in a supercell of 54 atoms whose images lie 12.0 Å apart. There, at one mean-value k-point, away from Γ, VASP relaxed ten defect structures with PBEsol, and then, with r²SCAN+rVV10, the best at each charge that the defect held. A relaxation stops, often at its first step in the second functional, once it is predicted to gain under 4 meV more in the first or 8 meV in the second, and that gain is counted. One that runs out of steps may have up to 50 meV left. The size correction (after Kumagai and Oba) uses a static permittivity of 8.3 to 8.7 by axis.", "The 4f electrons of Tm are held in the core, so any band edge, level or trapping that they would bring is left out.", "The remaining notes are on the crystal's structure and ground state.", "The gap of a halide in r²SCAN+rVV10 is typically 25 to 35% too narrow, by our tests."], "caution": "Some of these results are doubtful; see the notes after them.", "structure": {"cell": {"a": 6.932, "c": 12.756}, "sites": [["Li", "2c", "1/3", "2/3", 0.25], ["Ca", "2b", 0, 0, 0], ["Y", "2d", "2/3", "1/3", 0.25], ["Br", "12i", 0.0074, 0.3499, 0.127]], "relaxed_in": "r²SCAN+rVV10", "starting_structure": "a calculated one from the Alexandria database"}, "values": {"host_band_gap_eV": 5.22, "stable_charges": [1, 0], "further_charges_may_be_stable": true, "transition_levels": [{"charges": "+1/0", "above_valence_band_eV": 4.38, "below_conduction_band_eV": 0.83, "kind": "electron localised at the defect"}], "formation_energy_with_fermi_level_at_valence_band_top_eV": {"+1": -3.44, "0": 0.94, "-1": 6.21}, "formation_energy_with_fermi_level_in_mid_gap_eV": -0.83, "growth_for_these_energies": {"favours_the_defect": "most", "chemical_potentials_from_elements_at_0_K_eV": {"Tm": -0.5, "Ca": -1.56}, "in_equilibrium_with": ["the phases into which the crystal would decompose, in its place", "solid CaBr₂ from Alexandria", "solid YBr₃ (structure by analogy)", "solid TmBr₃ (structure by analogy)", "solid Y₂Br₅ (structure by analogy)"]}, "unpaired_electrons_outside_4f_shells": {"+1": 0, "0": 1}, "capture_of_a_carrier": {"charge_before": 0, "captures": "hole", "zero_phonon_line_eV": 4.38, "relaxation_energy_eV": 0.49, "mean_phonon_energy_meV": 27, "huang_rhys_factor": 18.2, "classical_barrier_to_nonradiative_capture_eV": 7.82, "emission_peak_if_radiative_eV": 3.9, "emission_width_at_300_K_eV": 0.39}}, "ground_state": {"method": "r²SCAN+rVV10", "program": "our DFT code", "energy_above_hull_meV_per_atom": 9, "magnetic_order": "none"}, "notes_on_the_results": {"notes": ["Aligned by the mean electrostatic potential, HSE06's valence-band top lies 0.45 eV below r²SCAN+rVV10's, and its conduction-band bottom 0.31 eV above r²SCAN+rVV10's, whose gap is 4.46 eV with the supercell's settings. Unless it is said below, a deep level stays put while those edges move, so its depth changes by that edge's shift.", "At the level (+1/0) the electron is localised on a single Tm (one with 6 Br neighbours). Its energy is taken from the orbital that it fills, in the distorted cell with that orbital empty, since r²SCAN would spread it out, and moves with the conduction-band bottom from r²SCAN to HSE06. It isn't known whether the defect can turn negative, since no starting structure put a second electron into the first one's distortion.", "At a charge of +1, it has 6 Br at 2.77 Å, where Ca had 6 Br at 2.90 Å. At a charge of 0 the defect has the localised electron. 70% of its orbital is on one Tm, with 13% in all on two Y, up to 5.1 Å away. The Tm's 6 bonds to Br, of 2.77 Å, lengthen by between 0.05 and 0.08 Å.", "The competing phases have Tm only as trivalent, so a real phase with another valence could raise the defect's least cost. These energies put the crystal 9 meV per atom above its competing phases of other formulas, which is within the functional's error, so it is taken as level with them, which narrows the chemical potentials' range or fixes them.", "At a charge of 0 the defect can capture a hole from the valence-band top, which frees 4.38 eV. The atoms then move, by 2.6 amu^½ Å in mass-weighted distance, and give 0.49 eV to phonons, so the emission peaks at 3.90 eV. Of that relaxation, 0.29 eV is the correction for the cell's size, mostly for the ions' polarisation beyond it. The motion and its forces are only those within the cell. By the forces that set off that motion, the phonons' mean energy is 27 meV, and so the Huang–Rhys factor is 18. That makes the band 0.27 eV wide at half its height in the cold, and 0.39 eV at 300 K. The two states' parabolas cross 7.8 eV up, which is the classical barrier to capture without light. Any error in HSE06's gap passes into these energies. Stiff modes rule the phonons' mean energy, so the Huang–Rhys factor is a lower bound. This isn't the light of a transition within Tm's own d or f shells, which wasn't calculated. The hole is taken from its band's edge, though by this method it first traps itself in this crystal, by 0.63 eV, which would lower the zero-phonon line by as much. In our tests in GaN, this method's emission peaks were 0.15 to 0.9 eV too low.", "By this method an electron also traps itself in the perfect crystal, by 0.31 eV, so no more than the rest of its depth binds it to the defect.", "Br₂ is taken as no richer than at 1000 K and 1 bar, and all else is at 0 K. With the Fermi level less than 3.44 eV above the valence-band top its energy is below zero, so it would form until it had pushed the Fermi level back.", "Only the nearest neighbours are listed, so longer bonds may be left out. HSE06 often makes so wide a gap too narrow, by a few tenths of an eV or, in the widest, by over 2 eV, so levels may lie further from one edge or both than is given, and one just inside the true gap may be missed. The edges' error also passes into the formation energies of charged states, and of those with a shallow or localised carrier."]}, "run_times": {"this_property": ["Our DFT code, r²SCAN single point, 2 runs (18 atoms): 13 s (32 k-points) and 17 s (75 k-points) on 4 vCPUs (Intel Xeon).", "Our DFT code, r²SCAN single point with band energies (18 atoms, 32 k-points, bands at 25 k-points): 7 s on 16 vCPUs (Intel Xeon).", "Our DFT code, r²SCAN single point with band energies, 2 runs (18 atoms): 18 s (48 k-points, bands at 4 k-points) and 19 s (32 k-points, bands at 9 k-points) on 4 vCPUs (Intel Xeon).", "Our DFT code, HSE06 single point (18 atoms, 12 k-points): 29 s on 16 vCPUs (Intel Xeon).", "Our DFT code, r²SCAN DFPT Γ-point phonons, permittivity and Born charges with their ground state (18 atoms, 32 k-points, further k-points of its own for the field's response): 39 s on 16 vCPUs (Intel Xeon).", "pydefect, finite-size charge corrections, 17 runs: 2 to 4 s each on 4 vCPUs, summing to 47 s.", "Its runs, timed or not, include those on the perfect crystal, and any on an element, but not those behind its hull of competing phases."]}}